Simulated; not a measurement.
{"film": "amorphous InGaZnO₄ of low density (5.53 g/cm³)", "defect": "an oxygen vacancy", "method": "Plane-wave PAW DFT in VASP 6.6.1, with the potentials In_d, Ga_d_GW, Zn, O and H, at 450 eV, in a periodic amorphous cell of about 72 metal atoms, made self-consistent at the one k-point (¼, ¼, ¼). Each run begins with a rough one in PBEsol, which in a charged cell gives a BRMIX warning, as it starts from neutral atoms. Every run is a single point at a structure that r²SCAN relaxed in our DFT code, in a cell that a learned potential had quenched. A defect's structure is a minimum from a search about one site. It needn't be the lowest there, nor its charge the stable one. The cell has one defect for about 100 O, and a uniform background cancels any charge. Its O are matched to the perfect film's by the least movement, which also names any vacant site, and a distance from the defect is from the nearest of that site and its H. The O K edge is the absorption of X-rays by one O's 1s electron, in the dipole approximation, as the mean of three polarisations. The cell is made self-consistent, without spin, with a whole 1s electron or half of one taken from that O and from the cell, in the meta-GGA r²SCAN or LAK. With that density held, the empty levels are found at four special k-points. A line's energy is its level, plus the cost in total energy of the whole hole in the same functional, plus one constant for each method, which puts crystalline ZnO's highest peak at 537.6 eV, the median of seven published spectra, which span 1.1 eV. Lines are Gaussians, 1 eV wide at half height, and there are no vibrations or excitations of a second electron. Everything is for 528 to 548 eV. The edge is where the cross-section first reaches 0.25 Mb, the mean energy is weighted by it, and a peak is a maximum that stands out by 3% of the highest. An initial-state shift is the depth of r²SCAN's 1s level with no hole, less the mean in the perfect cell. For that, the levels of the half of the atoms that lie furthest from the defect are aligned with the perfect cell's. The O is the hydroxyl's, or at a vacancy the one within 4 Å whose level the vacancy changes most, up or down. It's compared with the O at the same site of the perfect film. A film's spectrum would be the mean over all its O. In, Ga and Zn count as bonded to O within 2.65, 2.35 and 2.5 Å, and to H within 2.45, 2.2 and 2.25, and H to O within 1.3.", "film's_making": "The film is modelled by 8 cubic, periodic and stoichiometric cells of 168 atoms, with no surface and no hydrogen of their own. A learned potential cooled each from a melt, at 10 K/ps from 1,900 to 700 K, in a swollen box that it then released, which left it less dense, with wider voids. r²SCAN relaxed the cells to zero pressure, though a cube keeps a shear stress of about 1 GPa, and aged them: it put a vacancy (neutral, and +2) or a proton at each O, or a hydride beside each metal atom, relaxed, undid that and relaxed again, and kept any form that was over 0.04 eV lower with no O–O or metal–metal bond. A wider search can still find lower ones. A sputtered or ALD film isn't made so, and its structure may differ.", "known_errors": "At three sites in r²SCAN with a whole hole, a 3×3×3 mesh in place of the four k-points changed the cross-section by 1% on average, and moved the edge and peaks by at most 0.1 eV, though a faint peak can come or go. No larger cell was tried, and no second code has repeated a spectrum.", "lab_check": "Six measured peaks of crystalline β-Ga₂O₃, In₂O₃ and Mg(OH)₂ were compared with our nearest ones. On the scale that we had fixed beforehand, from the highest peaks of ZnO and MgO, r²SCAN's with a whole hole were 1.0 eV off on average, or 30% of the peaks' spacing, which misses our bar of 15%. That matched different peaks of MgO, so after seeing the spectra we set the scale here on ZnO alone. On it the miss is 0.5 eV (15%) with a whole hole in either functional, which is no fresh test. Half a hole does as well on the oxides, but gives no separate first peak in the hydroxide. The heights weren't checked, and we found no measured spectrum of a film like these or of a defect.", "series": "O K edges: oxygen vacancies in amorphous InGaZnO₄ of low density (5.53 g/cm³)", "cell": {"name": "cell 5, site 99", "atoms_with_no_defect": "In24 Ga24 Zn24 O96", "side_Å": 13.09, "film's_density_g/cm³": 5.53}, "charge": "0", "metals_about_the_vacant_site_in_the_perfect_film": "In2Ga", "atoms_within_4_Å_of_the_defect_or_described_below,_by_their_numbers_in_this_cell,_xyz_in_Å": "the vacant site: 0.00 0.00 0.00; Ga 27: 1.09 1.41 0.21; In 20: 0.89 -0.60 -1.49; O 93: -0.37 2.45 0.91; O 166: 0.62 -2.57 0.47; O 145: -2.62 0.63 -0.17; In 12: -2.29 -1.26 0.67; Ga 29: -2.04 1.70 1.23; O 147: -1.84 0.17 2.29; O 116: -1.71 -2.18 -1.23; O 74: 2.38 1.18 1.54; O 161: 2.97 -1.16 -0.11; Zn 61: 2.63 -0.72 1.79; O 134: 1.82 2.72 -0.89; O 85: -0.08 -0.65 -3.40; Ga 45: 0.20 -2.75 2.21; O 130: 1.27 -2.71 -2.07; O 159: -1.65 -2.59 2.18; O 124: 2.62 -0.06 -2.76; O 92: 1.50 -1.87 3.11; Zn 58: 2.42 -3.11 -0.26; In 15: -0.25 -3.81 -1.06; Zn 55: 0.40 3.50 -1.82", "O": "atom 147", "is": "the most changed O within 4 Å", "neighbours_(and_how_many_O_each_metal_has)": "Ga at 1.85 Å (4 O), Ga at 1.87 Å (4 O), In at 2.21 Å (5 O)", "from_the_defect_Å": 2.94, "in_the_perfect_film": "Ga at 1.83 Å (4 O), Ga at 1.86 Å (4 O), In at 2.25 Å (6 O)", "moved_from_there_Å": 0.11, "initial-state_shift_in_r²SCAN_eV": 0.15, "of_which_the_change_from_the_perfect_film_eV": 0.4, "absorption_in_the_perfect_film": {"cross-section_in_Mb_at_every_0.5_eV_from_528_eV": {"r²SCAN, whole hole": "0.00 0.00 0.00 0.00 0.00 0.00 0.03 0.08 0.17 0.28 0.48 0.76 0.99 1.11 1.05 0.92 0.82 0.69 0.64 0.69 0.75 0.82 0.85 0.77 0.58 0.46 0.42 0.45 0.47 0.41 0.35 0.36 0.40 0.41 0.38 0.34 0.33 0.34 0.34 0.36 0.37", "r²SCAN, half a hole": "0.00 0.00 0.00 0.00 0.00 0.02 0.06 0.12 0.17 0.24 0.36 0.53 0.78 0.99 1.03 1.09 1.00 0.81 0.75 0.76 0.86 1.02 1.10 1.01 0.78 0.61 0.60 0.68 0.63 0.49 0.43 0.44 0.48 0.47 0.43 0.41 0.40 0.39 0.40 0.41 0.42", "LAK, whole hole": "0.00 0.00 0.00 0.00 0.00 0.01 0.03 0.10 0.19 0.31 0.52 0.78 0.99 1.11 1.06 0.91 0.77 0.62 0.58 0.66 0.73 0.79 0.81 0.72 0.54 0.43 0.41 0.44 0.47 0.42 0.36 0.37 0.39 0.38 0.36 0.33 0.33 0.33 0.33 0.34 0.35"}, "peaks_in_eV_(and_Mb)": {"r²SCAN, whole hole": "534.6 (1.12), 538.9 (0.85), 541.9 (0.48), 544.3 (0.41)", "r²SCAN, half a hole": "535.6 (1.09), 539.0 (1.11), 541.6 (0.68), 544.2 (0.48)", "LAK, whole hole": "534.6 (1.12), 538.9 (0.81), 541.9 (0.47), 544.1 (0.39)"}, "edge_eV": {"r²SCAN, whole hole": 532.37, "r²SCAN, half a hole": 532.54, "LAK, whole hole": 532.3}, "mean_energy_eV": {"r²SCAN, whole hole": 538.71, "r²SCAN, half a hole": 539.11, "LAK, whole hole": 538.64}}, "absorption_with_the_defect": {"cross-section_in_Mb_at_every_0.5_eV_from_528_eV": {"r²SCAN, whole hole": "0.00 0.00 0.00 0.00 0.00 0.00 0.01 0.05 0.18 0.35 0.54 0.86 1.06 1.16 1.20 0.94 0.71 0.61 0.55 0.58 0.66 0.70 0.71 0.67 0.57 0.46 0.41 0.43 0.50 0.51 0.44 0.38 0.37 0.41 0.45 0.46 0.42 0.39 0.39 0.39 0.38", "r²SCAN, half a hole": "0.00 0.00 0.00 0.00 0.00 0.01 0.04 0.11 0.21 0.30 0.45 0.63 0.83 1.11 1.20 1.12 1.01 0.78 0.67 0.73 0.80 0.87 0.90 0.84 0.70 0.56 0.52 0.62 0.70 0.63 0.50 0.43 0.45 0.49 0.53 0.54 0.50 0.47 0.47 0.45 0.42", "LAK, whole hole": "0.00 0.00 0.00 0.00 0.00 0.00 0.02 0.07 0.21 0.38 0.60 0.94 1.10 1.16 1.13 0.86 0.67 0.58 0.51 0.54 0.64 0.68 0.68 0.64 0.53 0.42 0.39 0.42 0.49 0.51 0.45 0.38 0.37 0.41 0.44 0.45 0.41 0.38 0.38 0.38 0.36"}, "peaks_in_eV_(and_Mb)": {"r²SCAN, whole hole": "534.8 (1.22), 539.0 (0.71), 542.3 (0.52), 545.2 (0.46)", "r²SCAN, half a hole": "534.9 (1.20), 538.9 (0.90), 542.0 (0.70), 545.3 (0.54)", "LAK, whole hole": "534.7 (1.18), 539.0 (0.68), 542.3 (0.52), 545.3 (0.45)"}, "edge_eV": {"r²SCAN, whole hole": 532.2, "r²SCAN, half a hole": 532.21, "LAK, whole hole": 532.13}, "mean_energy_eV": {"r²SCAN, whole hole": 538.84, "r²SCAN, half a hole": 539.17, "LAK, whole hole": 538.77}}, "change_from_the_perfect_film_eV": {"edge": {"r²SCAN, whole hole": -0.17, "r²SCAN, half a hole": -0.33, "LAK, whole hole": -0.17}, "mean energy": {"r²SCAN, whole hole": 0.12, "r²SCAN, half a hole": 0.06, "LAK, whole hole": 0.13}}, "run_times": ["r²SCAN ground state, with core levels and field gradients, in VASP, 2 runs (167 to 168 atoms): 653 to 856 s each on 16 vCPUs (AMD EPYC, Intel Xeon).", "r²SCAN single point with a core hole, and its absorption at that density, in VASP, 2 runs (167 to 168 atoms): 1,998 to 2,379 s each on 16 vCPUs (AMD EPYC).", "r²SCAN single point with half a core hole, and its absorption at that density, in VASP, 2 runs (167 to 168 atoms): 2,001 to 2,285 s each on 16 vCPUs (Intel Xeon).", "LAK single point with a core hole, and its absorption at that density, in VASP, 2 runs (167 to 168 atoms): 2,035 to 2,415 s each on 16 vCPUs (AMD EPYC, Intel Xeon).", "LAK ground state, with core levels and field gradients, in VASP, 2 runs (167 to 168 atoms): 580 to 1,052 s each on 16 vCPUs (AMD EPYC, Intel Xeon)."]}